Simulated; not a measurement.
{"formula": "Bi2S3", "space_group": "Pnma", "property": "point defect", "of": {"defect": "Zr on Bi's site", "site": ["Bi", "4c", 0.0133, 0.25, 0.1743]}, "method": {"name": "HSE06 supercell at one k-point, with the atoms held where r²SCAN+rVV10 left them after a search in PBEsol, and corrected for its size", "program": "VASP 6.6.1, with our DFT code for the band gap and the permittivities, and pydefect 0.10.1 for the correction", "known_error": "Twenty donors' levels were 0.13 eV from measured ones on average, but the eight deeper than 0.1 eV were 0.3 off and the worst 1.2."}, "notes": ["Charges from +2 to −1 were calculated, in a supercell of 60 atoms whose images lie 11.1 Å apart. There, at one mean-value k-point, away from Γ, VASP relaxed twelve defect structures with PBEsol, and then, with r²SCAN+rVV10, the best at each charge that the defect held. A relaxation stops, often at its first step in the second functional, once it is predicted to gain under 4 meV more in the first or 8 meV in the second, and that gain is counted. One that runs out of steps may have up to 50 meV left. The size correction (after Kumagai and Oba) uses a static permittivity of 19 to 95 by axis. Of two sites it is on the one that is lowest at a charge of +1, by 0.18 eV in PBEsol. Its other charges were started only there, and on another site its levels may differ.", "The remaining notes are on the crystal's structure and ground state.", "Without spin–orbit coupling, the gap in r²SCAN+rVV10 of a compound of Pb, Bi or Po can be far wider than the real one, as it is in PbTe and Bi₂Te₃.", "With spin–orbit coupling a gap in r²SCAN+rVV10 is usually too narrow, so it needn't be nearer the real one than the gap without."], "caution": "Some of these results are doubtful; see the notes after them.", "structure": {"cell": {"a": 11.361, "b": 3.987, "c": 11.076}, "sites": [["Bi", "4c", 0.0133, 0.25, 0.1743], ["Bi", "4c", 0.3393, 0.25, 0.9672], ["S", "4c", 0.0491, 0.25, 0.6286], ["S", "4c", 0.2141, 0.25, 0.3067], ["S", "4c", 0.3784, 0.25, 0.5572]], "relaxed_in": "r²SCAN+rVV10", "starting_structure": "a measured one from the Crystallography Open Database"}, "values": {"host_band_gap_eV": 1.99, "stable_charges": [2, 1, -1], "further_charges_may_be_stable": true, "transition_levels": [{"charges": "+2/+1", "above_valence_band_eV": 0.18, "below_conduction_band_eV": 1.8}, {"charges": "+1/-1", "above_valence_band_eV": 1.95, "below_conduction_band_eV": 0.04}]}, "ground_state": {"method": "r²SCAN+rVV10", "program": "our DFT code", "energy_above_hull_meV_per_atom": 0, "magnetic_order": "none"}, "notes_on_the_results": {"notes": ["VASP then ran HSE06 on three of the defect's structures and on the perfect cell, with the atoms held. Those are the states that were stable in r²SCAN or might become so, and the hybrid hasn't tested any other charge. The valence-band top is the perfect cell's highest level, moved by r²SCAN's step from its k-point to the true top, and the gap of 2.0 eV is HSE06's by our DFT code. These values leave out spin–orbit coupling, which narrows the ground state's gap by 0.47 eV.", "As the Fermi level rises through the gap, the defect's charge goes from +2 to +1, then −1. (+2/+1) lies 0.18 eV above the valence-band top and 1.80 eV below the conduction-band bottom. (+1/−1) lies 1.95 eV above the valence-band top and 0.04 eV below the conduction-band bottom. It takes more than one electron at once, but there the charge 0 lies 0.04 eV higher by a hydrogen-like estimate, so near that a negative U isn't shown.", "Counting from the valence-band top, the study from r²SCAN+rVV10's energies, in the same gap, has (+2/+1) at 0.32 eV; (+1/−1) at 1.92 eV.", "At a charge of +1, it has 7 S at 2.56 to 2.91 Å, where Bi had 6 S at 2.68 to 3.04 Å. At a charge of +2, with one unpaired electron and 59% of the atoms' spin on three S, it has 7 S at 2.54 to 2.79 Å, where Bi had 6 S at 2.68 to 3.04 Å, and lies 0.4 Å off the site. At a charge of −1, it has 7 S at 2.59 to 2.85 Å, where Bi had 6 S at 2.68 to 3.04 Å, and lies 0.3 Å off the site, and one Bi atom has moved 0.9 Å off its site.", "Where Zr has a partly filled d or f shell, its levels are less sure, since its structures and spins are r²SCAN's, and a hybrid too can misplace such a shell. That near the valence-band top, and at so high a charge, (+2/+1) may not lie in the gap at all, given the error of the correction for the cell's size.", "Places off the site weren't searched at a charge of +1, and so small an ion may lie lower at one. Only the nearest neighbours are listed, so longer bonds may be left out.", "The level (+1/−1) lies so near the conduction-band bottom that the charge −1 may not be stable.", "The remaining notes are on the crystal's structure and ground state.", "Only estimates put some other structures of this formula higher, so one may still be lower. They rest partly on a stored DFT result in ABINIT's r²SCAN, shifted by a fit to the scale of our DFT code's r²SCAN+rVV10, and partly on a structure that a learned potential relaxed, and DFT didn't."]}, "run_times": {"this_property": ["Our DFT code, r²SCAN single point, 2 runs (20 atoms): 8 s (20 k-points) and 15 s (90 k-points) on 4 vCPUs (AMD EPYC).", "Our DFT code, r²SCAN single point with band energies, 3 runs (20 atoms, 20 k-points): from 5 s (bands at 22 k-points) to 7 s (bands at 44 k-points) on 16 vCPUs (AMD EPYC), summing to 19 s.", "Our DFT code, r²SCAN single point with band energies, 3 runs (20 atoms): from 9 s (20 k-points, bands at 10 k-points) to 18 s (48 k-points, bands at 4 k-points) on 4 vCPUs (AMD EPYC), summing to 36 s.", "Our DFT code, HSE06 single point with band energies (20 atoms, 24 k-points, bands at 5 k-points): 73 s on 32 vCPUs (AMD EPYC).", "Our DFT code, r²SCAN DFPT Γ-point phonons, permittivity and Born charges with their ground state (20 atoms, 32 k-points, 108-point k-mesh for the density and further k-points of its own for the field's response): 1.8 min on 16 vCPUs (AMD EPYC).", "pydefect, finite-size charge corrections, 16 runs: 2 to 4 s each on 4 vCPUs, summing to 42 s.", "Its runs, timed or not, include those on the perfect crystal, and the semilocal search for the defect's structures."]}}